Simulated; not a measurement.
{"formula": "Co2TiIn", "space_group": "Fm-3m", "property": "altermagnetism and spin splitting", "method": {"name": "r²SCAN", "program": "dft", "known_error": "Its classing of a given order agreed with a second analysis for all 137 antiferromagnets in our tests, so it is as sure as the calculated order and structure."}, "notes": ["The remaining notes are on the crystal's structure and ground state.", "r²SCAN can give a metal moments that are too large, or that the real one lacks, and can choose the wrong order."], "caution": "The crystal's structure or ground state is in some doubt; see the notes after the results.", "values": {"is_altermagnet": false, "largest_spin_moment_within_a_sphere_μB": 1.38}, "structure": {"cell": {"a": 6.079}, "sites": [["Co", "8c", 0.25, 0.25, 0.25], ["Ti", "4a", 0, 0, 0], ["In", "4b", 0.5, 0.5, 0.5]], "relaxed_in": "r²SCAN", "starting_structure": "a calculated one from the Open Quantum Materials Database"}, "ground_state": {"method": "r²SCAN", "program": "dft", "energy_above_hull_meV_per_atom": 0, "magnetic_order": "antiferromagnetic"}, "notes_on_the_results": {"notes": ["In the calculated order, spins are opposed in 1/3 of the Co–Co pairs at 3.04 Å and in 2/3 at 4.30 Å. The real crystal's pattern can be another.", "It isn't an altermagnet, since a translation takes one spin's atoms to the other's, which makes the two spins' bands the same at every k-point. None of the orders that were searched is one.", "The remaining notes are on the crystal's structure and ground state.", "In its magnetic order, a distortion strains the crystal by up to 2.2%, which is averaged out in the structure that is given."]}}